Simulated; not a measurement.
{"formula": "Sm3AuO6", "space_group": "P-1", "property": "orbital make-up of the electronic states", "method": {"name": "r²SCAN, with Löwdin's projections of the states", "program": "our DFT code", "known_error": "In our tests on 61 crystals, our DFT code and VASP agreed within 0.05 eV on a centre and 1 point on a share nine times in ten, but another choice of orbitals often changes a share by 10 to 60% of itself, and typically moves a centre by 0.1 eV, or by 0.3 for an early metal's d and 0.7 for a metal's p."}, "notes": ["Our DFT code projects the states on free atoms' orbitals, made orthogonal by Löwdin's method, and our own script averages over energy, so counts and shares are approximate.", "A shell's centre is the mean energy of the middle 80% of its filled states, over all its element's atoms, and its marks are the means around their 10% and 90% points. Its count includes its share of the bonds, so a formally empty shell has one too.", "What a shell has below the lowest energy that is counted, as in the 2s bands of N, O and F, is left out, so its count can be short.", "Energies are from the valence-band top, and states are counted down to −12 eV. A shell may have gaps between its marks, so its centre is a mean and needn't be a level. Weight in a distant band can pull a mark far out, and the centre too.", "The shares of the highest filled and the lowest empty state are means over any states that are degenerate with them. Those within 0.3 eV can differ, since a flatter band nearby can outweigh that state.", "The rest of the states lies in shells that aren't named, such as most elements' outer s, or in no orbital, as between the atoms. Most metals' empty p shells aren't projected on, so their neighbours' counts and shares take in part of that weight.", "The d shell of Sm is wide enough to take in part of the neighbours' states, so its weight in the filled states can be too high.", "These states are calculated without spin–orbit coupling, which would split Au 5d.", "The remaining notes are on the crystal's structure and ground state.", "Sm is calculated as trivalent, with its 4f electrons held in the core, so their moment and levels are left out. Its PAW file is pslibrary's, regenerated with an added f projector that was set by agreement with VASP.", "Sm's empty 4f level may really lie below the conduction band, and narrow the gap.", "The gap in r²SCAN is usually too narrow, unless a real 4f level lies inside it.", "The ground state's values with spin–orbit coupling are our DFT code's without it, plus the changes that VASP finds in r²SCAN, since our DFT code can't add it with our PAW files that hold 4f electrons in the core."], "structure": {"cell": {"a": 3.727, "b": 5.629, "c": 7.073, "alpha": 90.74, "beta": 103.02, "gamma": 91.11}, "sites": [["Sm", "1a", 0, 0, 0], ["Sm", "2i", 0.3896, 0.471, 0.7335], ["Au", "1b", 0, 0, 0.5], ["O", "2i", 0.1293, 0.7923, 0.2954], ["O", "2i", 0.1555, 0.3003, 0.3835], ["O", "2i", 0.4834, 0.7443, 0.9792]], "relaxed_in": "r²SCAN", "starting_structure": "a measured one from the Crystallography Open Database"}, "values": {"filled_shells": {"Sm 5d": {"electrons_per_atom": 1.2, "centre_eV": -2.46, "lower_mark_eV": -4.5, "upper_mark_eV": -1.0}, "Au 5d": {"electrons_per_atom": 8.8, "centre_eV": -3.86, "lower_mark_eV": -5.7, "upper_mark_eV": -0.7}, "O 2p": {"electrons_per_atom": 4.9, "centre_eV": -1.96, "lower_mark_eV": -4.5, "upper_mark_eV": -0.5}}, "shares_within_0.3_eV_of_the_valence_band_top_percent": {"O 2p": 75, "Au 5d": 20, "Sm 5d": 2, "the rest": 3}, "shares_within_0.3_eV_of_the_conduction_band_bottom_percent": {"O 2p": 41, "Au 5d": 37, "Sm 5d": 12, "the rest": 11}, "shares_of_the_highest_filled_state_percent": {"O 2p": 76, "Au 5d": 21, "Sm 5d": 1, "the rest": 3}, "shares_of_the_lowest_empty_state_percent": {"Au 5d": 38, "O 2p": 37, "Sm 5d": 14, "the rest": 11}}, "ground_state": {"method": "r²SCAN", "program": "our DFT code", "energy_above_hull_meV_per_atom": 0, "magnetic_order_without_4f_moments": "none"}, "run_times": {"this_property": ["Our DFT code, r²SCAN single point with density of states (10 atoms, 140 k-points, 1,200-point k-mesh for the density of states): 30 s on 16 vCPUs (AMD EPYC)."]}}